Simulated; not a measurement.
{"formula": "CaYCuSe3", "space_group": "Cmcm", "property": "relaxed structure and formation energy", "method": {"name": "r²SCAN", "program": "dft", "known_error": "On compounds other than oxides and halides in our tests, it missed measured formation enthalpies by 0.06 eV per atom and volumes by 1.6% on average. Its competing phases and elements may have used any of our builds. Put on one zero, their energies agreed within 0.13 meV per atom in nine of ten, but about one magnetic run in fifty ended in another state."}, "notes": ["A learned potential took the relaxation's first steps, and DFT finished it. No distortion of lower symmetry was looked for, except any that an order of spins or orbitals brings, so the crystal may be unstable against one.", "The hull is built from a list of measured and predicted phases of these elements, in the same method. Most of those were relaxed by a learned potential and then loosely by DFT, which in a few left the potential's cell as it was.", "In our tests the cohesive energies of 22 transition metals missed by 0.4 eV per atom on average, and a compound carries its elements' errors in proportion.", "A label such as Se1 counts that element's sites, in the structure's order.", "r²SCAN puts Cu's and Ag's filled d levels too high, so such a compound's gap is typically 0.6 to 1.1 eV too narrow, and can close."], "caution": "Some of these results are doubtful; see the notes after them.", "values": {"formation_energy_eV_per_atom": -1.736, "energy_above_hull_meV_per_atom": 0, "cohesive_energy_eV_per_atom": 4.68, "band_gap_eV": 1.31, "gap_is_direct": false, "least_direct_gap_eV": 1.52, "density_g_per_cm3": 5.1, "volume_Å3_per_atom": 23.29, "magnetic_order": "none", "dimensions_of_bonding": 3, "is_polar": false, "nearest_neighbours_Å": {"Cu–Se": 2.43, "Y–Se": 2.85, "Ca–Se": 2.99}, "neighbours": {"Ca": "8 Se (2 at 2.99, 4 at 3.05 and 2 at 3.76 Å) and 3 Cu (2 at 3.50 and 1 at 3.70 Å) [1 more Se at 4.35 Å]", "Y": "6 Se (4 at 2.85 and 2 at 2.90 Å) and 4 Cu at 3.34 Å [YSe₆ octahedron]", "Cu": "4 Se (2 at 2.43 and 2 at 2.48 Å) and 4 Y at 3.34 Å [CuSe₄ tetrahedron, angles 101 to 112°]", "Se1": "2 Cu at 2.48 Å (107° apart), 2 Y at 2.90 Å and 2 Ca at 2.99 Å", "Se2": "1 Cu at 2.43 Å, 2 Y at 2.85 Å and 3 Ca (2 at 3.05 and 1 at 3.76 Å)"}, "shortest_distances_of_other_pairs_Å": {"Ca–Ca": 3.99, "Y–Y": 3.99, "Cu–Cu": 3.99}, "lowest_mixture_of_other_formulas": [{"formula": "Y2Se3", "space_group": "Fddd", "share_of_atoms": 0.417, "formation_energy_eV_per_atom": -2.198, "structure_is_from": "the Materials Project"}, {"formula": "CaSe", "space_group": "Fm-3m", "share_of_atoms": 0.333, "formation_energy_eV_per_atom": -2.324, "structure_is_from": "the Materials Project"}, {"formula": "Cu3Se2", "space_group": "P-42_1m", "share_of_atoms": 0.208, "formation_energy_eV_per_atom": -0.191, "structure_is_from": "the Materials Project"}, {"formula": "Cu", "share_of_atoms": 0.042}], "energy_above_that_mixture_meV_per_atom": -6}, "structure": {"cell": {"a": 3.994, "b": 13.166, "c": 10.63}, "sites": [["Ca", "4c", 0, 0.2432, 0.25], ["Y", "4a", 0, 0, 0], ["Cu", "4c", 0, 0.5245, 0.25], ["Se", "4c", 0, 0.9126, 0.25], ["Se", "8f", 0, 0.3579, 0.5735]], "relaxed_in": "r²SCAN", "before_relaxation": {"source": "a calculated one, made by putting other elements into a structure from the Materials Project or the Crystallography Open Database and relaxing it with the learned potential PET-OMat", "space_group": "Cmcm", "cell": {"a": 3.992, "b": 13.276, "c": 10.615}, "sites": [["Ca", "4c", 0, 0.242, 0.25], ["Y", "4a", 0, 0, 0], ["Cu", "4c", 0, 0.5243, 0.25], ["Se", "4c", 0, 0.9123, 0.25], ["Se", "8f", 0, 0.3576, 0.5725]]}}, "notes_on_the_results": {"notes": ["In a separate calculation of its elastic constants at 0 K, a strain lowered the structure's energy, so it came out mechanically unstable. These values are for it undistorted.", "Through its 8 Se, Ca shares faces with 2 Ca, edges with 4 Ca, 6 Y and 3 Cu, and corners with 4 Y and 4 Cu. Through its 6 Se, Y shares edges with 6 Ca, 2 Y and 4 Cu, and corners with 4 Ca and 2 Y (Y–Se–Y 133°). Through its 4 Se, Cu shares edges with 3 Ca and 4 Y, and corners with 4 Ca and 2 Cu (Cu–Se–Cu 107°).", "The formation energy is relative to fcc Ca, hcp Y (ferromagnetic in r²SCAN, unlike the real metal; the moments lower that metal by about 40 meV per Y atom), fcc Cu and trigonal Se.", "Another structure of this formula, one from OQMD in space group Pnma, lies 1 meV per atom below the crystal, which counts as a tie, and has nearly the same volume.", "No moments survive from a start with parallel spins.", "The band gap is indirect, from Γ to the zone-boundary point k = (0, 1, 0). The least direct gap lies at the zone-boundary point k = (0, 1, 0). Here k is in the reciprocal axes of the conventional cell."]}, "run_times": {"relaxation_and_ground_state": ["The learned potential PET-MAD, first guess at the structure, which DFT may not use (12 atoms): 13 s on 4 vCPUs (AMD EPYC).", "r²SCAN single point, 2 runs (12 atoms): 14 s (48 k-points, spin-polarised) and 16 s (180 k-points) on 4 vCPUs (AMD EPYC).", "r²SCAN relaxation (12 atoms, 48 k-points, 5 steps): 18 s on 4 vCPUs (AMD EPYC).", "r²SCAN single point with band energies, 2 runs (12 atoms, 48 k-points): 11 s (bands at 8 k-points) and 28 s (bands at 50 k-points) on 4 vCPUs (AMD EPYC).", "Together these used 6.7 vCPU-minutes."]}}